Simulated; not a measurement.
{"formula": "Ca3Au7Ga4", "space_group": "C2/m", "property": "orbital make-up of the electronic states", "method": {"name": "r²SCAN, with Löwdin's projections of the states", "program": "our DFT code", "known_error": "In our tests on 61 crystals, our DFT code and VASP agreed within 0.05 eV on a centre and 1 point on a share nine times in ten, but another choice of orbitals often changes a share by 10 to 60% of itself, and typically moves a centre by 0.1 eV, or by 0.3 for an early metal's d and 0.7 for a metal's p."}, "notes": ["Our DFT code projects the states on free atoms' orbitals, made orthogonal by Löwdin's method, and our own script averages over energy, so counts and shares are approximate.", "A shell's centre is the mean energy of the middle 80% of its filled states, over all its element's atoms, and its marks are the means around their 10% and 90% points. Its count includes its share of the bonds, so a formally empty shell has one too.", "Energies are from the Fermi level, and states are counted down to −12 eV, or −17 for Ga 4s and Ga 4p. A shell may have gaps between its marks, so its centre is a mean and needn't be a level. Weight in a distant band can pull a mark far out, and the centre too.", "Densities of states are of both spins, and are converged to about 5%, except beside narrow peaks and in dips. Those at the Fermi level are averaged over about 0.1 eV, so beside a steep edge they take in its tail.", "The rest of the states lies in shells that aren't named, such as most elements' outer s, or in no orbital, as between the atoms. Most metals' empty p shells aren't projected on, so their neighbours' counts and shares take in part of that weight.", "The empty d shell of Ca is projected on for the shares, and not for the counts.", "The d shell of Ca is wide enough to take in part of the neighbours' states, so its weight at the Fermi level can be too high.", "These states are calculated without spin–orbit coupling, which would split Au 5d."], "structure": {"cell": {"a": 16.359, "b": 4.403, "c": 9.394, "beta": 124.62}, "sites": [["Ca", "2a", 0, 0, 0], ["Ca", "4i", 0.3201, 0, 0.315], ["Au", "2c", 0, 0, 0.5], ["Au", "4i", 0.1352, 0, 0.8705], ["Au", "4i", 0.3152, 0, 0.6848], ["Au", "4i", 0.4979, 0, 0.7273], ["Ga", "4i", 0.128, 0, 0.4085], ["Ga", "4i", 0.3227, 0, 0.9633]], "relaxed_in": "r²SCAN", "starting_structure": "a calculated one from the Alexandria database"}, "values": {"filled_shells": {"Au 5d": {"electrons_per_atom": 9.7, "centre_eV": -4.97, "lower_mark_eV": -6.3, "upper_mark_eV": -3.5}, "Ga 4s": {"electrons_per_atom": 1.5, "centre_eV": -6.56, "lower_mark_eV": -9.1, "upper_mark_eV": -1.6}, "Ga 4p": {"electrons_per_atom": 2.7, "centre_eV": -3.24, "lower_mark_eV": -6.6, "upper_mark_eV": -0.4}}, "states_at_the_fermi_level_per_eV_per_atom": 0.36, "mean_states_per_eV_per_atom_in_ranges_from_the_fermi_level": {"−1.5 to 0 eV": 0.33, "−0.3 to 0 eV": 0.35, "0 to 0.3 eV": 0.38, "0 to 1.5 eV": 0.37}, "shares_at_the_fermi_level_percent": {"Ga 4p": 43, "Ca 3d": 19, "Au 5d": 12, "Ga 4s": 5, "the rest": 20}, "states_at_the_fermi_level_per_eV_per_atom_of_its_element": {"Ca 3d": 0.33, "Au 5d": 0.085, "Ga 4s": 0.061, "Ga 4p": 0.54}}, "ground_state": {"method": "r²SCAN", "program": "our DFT code", "energy_above_hull_meV_per_atom": 12, "magnetic_order": "none"}, "notes_on_the_results": {"notes": ["Within 1.5 eV of the Fermi level the density of states, per eV and atom and averaged over about 0.1 eV, is highest (0.41) at +0.60 eV. Within 1.5 eV of the Fermi level it is lowest (0.26) at −1.05 eV."]}, "run_times": {"this_property": ["Our DFT code, r²SCAN single point with density of states, 2 runs (14 atoms, 9×9×9 k-mesh, 17×17×17 k-mesh for the density of states): 3.6 to 3.8 min each on 16 vCPUs (AMD EPYC).", "Of these, the runs added for the analysis of the shells (methods run: r²SCAN) used 61 vCPU-minutes.", "Of these, the runs added for the analysis of the Fermi level (methods run: r²SCAN) used 58 vCPU-minutes.", "A calculation may also rest on runs that weren't added for it."]}}